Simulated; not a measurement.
{"pair": "Mg–Ge", "atomic_numbers": [12, 32], "series": ["Short-range repulsion between Mg and another atom", "Short-range repulsion between Ge and another atom"], "about": "The energy of two neutral atoms as they're pushed together, over that of the separate atoms in the same method. It sets how an ion scatters and slows in plasma etching, sputtering and implantation. Each value is that of the lowest electronic state found with the nuclei at rest. A real collision can be too fast to stay in that state, and can eject electrons, and in a solid the neighbours change the last few eV.", "method": "All-electron calculations in PySCF, spin-unrestricted, with scalar relativity (spin-free X2C), Gaussian nuclei, density fitting and no spin–orbit coupling. The basis is Dyall's uncontracted all-electron triple-zeta one, to which we added even-tempered diffuse functions, and d and f functions in its gaps. It has no counterpoise correction. Of the functionals, r²SCAN is the main one, and only ωB97M-V has a term for dispersion.", "search": "At each distance r²SCAN searched the spins and the numbers of filled σ, π, δ and φ orbitals, in the like double-zeta basis, with real orbitals and the symmetry C2v. It moved one electron at a time, tried the neighbouring distances' configurations and orbitals, and tried opposite spins on the two atoms. The other methods ranked up to twelve of its configurations within 2 eV of its lowest, in that basis. Its own lowest few and each of theirs were then run in the triple-zeta basis, where each method gives its lowest. They all start from r²SCAN's orbitals, so they can miss a state that it puts higher or lacks, as where Hartree–Fock would part the two spins further, or slide into another of the same symmetry. No solution's stability was tested, so one may be a saddle point, and too high. For each free atom, up to eight within 2 eV were run in every method. A d-block atom was also run from every high-spin filling of its s and d orbitals, and of their hybrids. Under about 100 eV, Hartree–Fock then made a like search of its own for the pair, and gives the lower of its two results. MP2 and CCSD(T) weren't run on that search's states.", "correlated_methods": "CCSD(T) is unrestricted MP2 in the triple-zeta basis, plus the difference between CCSD(T) and MP2 in the double-zeta one, without its highest empty orbitals. For the pair it's the lowest over the configurations that are lowest in r²SCAN, ωB97M-V or MP2. A run with an amplitude over 0.6 has broken down, and isn't counted, for the pair or for an atom. CCSD(T) also needs the same Hartree–Fock determinant in both bases. So under 100 eV it isn't given where a jump in the difference between their MP2 correlation energies suggests otherwise, as at about 0.2% of points. MP2 and CCSD(T) correlate the outer 32 of the 44 electrons, and are given only at distances where a gap still lies between those and the rest. In MP2 tests of four heavy pairs that freeze shallow shells, that raised the repulsion by up to 4% at 20 to 110 eV, and by up to 16% at a few eV.", "formulas": "ZBL, Kr–C and Molière aren't calculations of this pair. They're the general screened Coulomb formulas that simulators of sputtering and implantation use, with the last two on Firsov's screening length, as in SDTrimSP's manual (Mutzke et al., report IPP 2019-02).", "numerical_checks": "A sample of 89 pairs was searched again, about twice as widely. Atoms with open d shells are the hardest to search, and there is one such atom in 39 of those pairs, and two in 14. Of the sample's 1845 distances, the second search was over 0.05 eV lower at 5 (at worst by 0.08 eV, for Mg–La at 2.2 Å, or 4% of its energy of 2.11 eV), and the first at 4 (at worst by 0.12 eV, for Br–Zr at 2 Å, or 7.1% of its energy of -1.67 eV). At 24 test geometries of 12 pairs, a much finer grid, exact integrals on the same density, and dropping fewer nearly dependent functions each moved r²SCAN's repulsion by at most 0.004 eV, and at most 0.7%.", "lab_check": "This sort of pair hasn't been checked against measurements, which we have only for pairs of noble gases. Pairs of noble gases missed our check against 26 curves of 14 pairs, which were fitted to the scattering of fast beams between 1954 and 1974, and mostly come from one review (Leonas, Sov. Phys. Usp. 15, 266 (1973)). At the middles of those curves, from 0.4 to 78 eV, r²SCAN's closest approach is off by a mean 5.4% (the mark was 5%, the signed mean is +3.7% and the worst 13%), CCSD(T)'s by 5.4% and the ZBL formula's by 9.7%. In its changes between pairs, of a mean 0.61 Å, r²SCAN is off by 21% (the mark was a third), with the right sign in 219 of the 222 over 0.1 Å.", "free_atoms_in_r²SCAN": {"Mg": {"spin": 0, "highest_filled_level_eV": -4.82}, "Ge": {"spin": 2, "highest_filled_level_eV": -4.69}}, "energies_eV": [{"distance_Å": 0.2, "r²SCAN": 7350.1, "LDA": 7336.7, "PBE0": 7347.4, "ωB97M-V": 7351.4, "Hartree–Fock": 7352.8, "MP2": 7351.1, "CCSD(T)": 7350.6, "ZBL": 7306.1, "Kr–C": 7403.1, "Molière": 7157.4}, {"distance_Å": 0.25, "r²SCAN": 4648.8, "LDA": 4637.2, "PBE0": 4647.2, "ωB97M-V": 4650.3, "Hartree–Fock": 4655.1, "MP2": 4651.4, "CCSD(T)": 4651.2, "ZBL": 4554.9, "Kr–C": 4672.8, "Molière": 4591.9}, {"distance_Å": 0.3, "r²SCAN": 3042.8, "LDA": 3033.5, "PBE0": 3041.8, "ωB97M-V": 3044.4, "Hartree–Fock": 3049.0, "MP2": 3044.7, "CCSD(T)": 3044.7, "ZBL": 3002.2, "Kr–C": 3119.7, "Molière": 3143.0}, {"distance_Å": 0.35, "r²SCAN": 2062.4, "LDA": 2054.2, "PBE0": 2061.9, "ωB97M-V": 2063.9, "Hartree–Fock": 2069.5, "MP2": 2063.9, "CCSD(T)": 2064.4, "ZBL": 2061.8, "Kr–C": 2166.8, "Molière": 2252.2}, {"distance_Å": 0.4, "r²SCAN": 1439.9, "LDA": 1432.8, "PBE0": 1439.3, "ωB97M-V": 1441.1, "Hartree–Fock": 1445.1, "MP2": 1441.1, "CCSD(T)": 1441.3, "ZBL": 1462.2, "Kr–C": 1550.4, "Molière": 1668.4}, {"distance_Å": 0.45, "r²SCAN": 1035.6, "LDA": 1029.4, "PBE0": 1034.9, "ωB97M-V": 1036.5, "Hartree–Fock": 1039.3, "MP2": 1036.4, "CCSD(T)": 1036.4, "ZBL": 1064.2, "Kr–C": 1135.9, "Molière": 1266.6}, {"distance_Å": 0.5, "r²SCAN": 767.6, "LDA": 762.2, "PBE0": 767.0, "ωB97M-V": 768.5, "Hartree–Fock": 770.8, "MP2": 768.2, "CCSD(T)": 768.2, "ZBL": 791.3, "Kr–C": 848.5, "Molière": 979.4}, {"distance_Å": 0.6, "r²SCAN": 452.7, "LDA": 448.6, "PBE0": 452.7, "ωB97M-V": 454.0, "Hartree–Fock": 456.5, "MP2": 453.9, "CCSD(T)": 454.1, "ZBL": 460.3, "Kr–C": 496.2, "Molière": 609.0}, {"distance_Å": 0.7, "r²SCAN": 269.8, "LDA": 266.1, "PBE0": 269.9, "ωB97M-V": 270.6, "Hartree–Fock": 274.0, "MP2": 270.1, "CCSD(T)": 270.6, "ZBL": 281.9, "Kr–C": 304.9, "Molière": 392.4}, {"distance_Å": 0.8, "r²SCAN": 160.3, "LDA": 157.8, "PBE0": 160.5, "ωB97M-V": 161.0, "Hartree–Fock": 162.8, "MP2": 160.5, "CCSD(T)": 160.7, "ZBL": 179.5, "Kr–C": 194.6, "Molière": 259.0}, {"distance_Å": 0.9, "r²SCAN": 98.1, "LDA": 96.44, "PBE0": 98.57, "ωB97M-V": 98.99, "Hartree–Fock": 99.97, "MP2": 98.43, "CCSD(T)": 98.57, "ZBL": 117.7, "Kr–C": 128.0, "Molière": 173.9}, {"distance_Å": 1.0, "r²SCAN": 62.59, "LDA": 61.4, "PBE0": 63.09, "ωB97M-V": 63.53, "Hartree–Fock": 64.28, "MP2": 62.94, "CCSD(T)": 63.14, "ZBL": 79.01, "Kr–C": 86.13, "Molière": 118.3}, {"distance_Å": 1.1, "r²SCAN": 41.62, "LDA": 40.68, "PBE0": 42.13, "ωB97M-V": 42.51, "Hartree–Fock": 43.27, "MP2": 42.02, "CCSD(T)": 42.22, "ZBL": 54.12, "Kr–C": 59.05, "Molière": 81.29}, {"distance_Å": 1.2, "r²SCAN": 28.62, "LDA": 27.84, "PBE0": 29.11, "ωB97M-V": 29.45, "Hartree–Fock": 30.27, "MP2": 29.05, "CCSD(T)": 29.26, "ZBL": 37.71, "Kr–C": 41.08, "Molière": 56.34}, {"distance_Å": 1.3, "r²SCAN": 20.11, "LDA": 19.45, "PBE0": 20.58, "ωB97M-V": 20.89, "Hartree–Fock": 21.76, "MP2": 20.56, "CCSD(T)": 20.78, "ZBL": 26.69, "Kr–C": 28.91, "Molière": 39.32}, {"distance_Å": 1.4, "r²SCAN": 14.27, "LDA": 13.69, "PBE0": 14.72, "ωB97M-V": 15.03, "Hartree–Fock": 15.92, "MP2": 14.73, "CCSD(T)": 14.95, "ZBL": 19.15, "Kr–C": 20.53, "Molière": 27.61}, {"distance_Å": 1.5, "r²SCAN": 10.03, "LDA": 9.349, "PBE0": 10.34, "ωB97M-V": 10.64, "Hartree–Fock": 11.51, "MP2": 10.53, "CCSD(T)": 10.54, "ZBL": 13.92, "Kr–C": 14.7, "Molière": 19.48}, {"distance_Å": 1.6, "r²SCAN": 6.746, "LDA": 6.132, "PBE0": 7.036, "ωB97M-V": 7.352, "Hartree–Fock": 8.114, "MP2": 7.26, "CCSD(T)": 7.259, "ZBL": 10.24, "Kr–C": 10.59, "Molière": 13.81}, {"distance_Å": 1.8, "r²SCAN": 2.51, "LDA": 2.032, "PBE0": 2.775, "ωB97M-V": 3.111, "Hartree–Fock": 3.648, "MP2": 3.033, "CCSD(T)": 3.016, "ZBL": 5.724, "Kr–C": 5.573, "Molière": 7.019}, {"distance_Å": 2.0, "r²SCAN": 0.275, "LDA": -0.082, "PBE0": 0.529, "ωB97M-V": 0.877, "Hartree–Fock": 1.227, "MP2": 0.808, "CCSD(T)": 0.775, "ZBL": 3.322, "Kr–C": 2.979, "Molière": 3.612}, {"distance_Å": 2.2, "r²SCAN": -0.792, "LDA": -1.062, "PBE0": -0.551, "ωB97M-V": -0.2, "Hartree–Fock": 0.018, "MP2": -0.261, "CCSD(T)": -0.301, "ZBL": 1.991, "Kr–C": 1.611, "Molière": 1.877}, {"distance_Å": 2.4, "r²SCAN": -1.205, "LDA": -1.419, "PBE0": -0.982, "ωB97M-V": -0.64, "Hartree–Fock": -0.503, "MP2": -0.687, "CCSD(T)": -0.729, "ZBL": 1.224, "Kr–C": 0.879, "Molière": 0.984}], "closest_approach": {"about": "The turning point of a head-on collision with that energy in the centre-of-mass frame, by interpolating each method's energies.", "values": [{"energy_eV": 1, "distance_Å": {"r²SCAN": 1.918, "LDA": 1.88, "PBE0": 1.944, "ωB97M-V": 1.984, "Hartree–Fock": 2.028, "MP2": 1.976, "CCSD(T)": 1.972, "ZBL": 2.486, "Kr–C": 2.357, "Molière": 2.395}, "formulas'_errors_in_%_of_r²SCAN's_distance": {"ZBL": 29.6, "Kr–C": 22.9, "Molière": 24.9}, "of_the_methods_but_Hartree–Fock": {"spread_in_%_of_r²SCAN's_distance": 5.4, "against_ZBL": "all stop the atoms closer together"}}, {"energy_eV": 3, "distance_Å": {"r²SCAN": 1.769, "LDA": 1.739, "PBE0": 1.786, "ωB97M-V": 1.807, "Hartree–Fock": 1.842, "MP2": 1.802, "CCSD(T)": 1.801, "ZBL": 2.039, "Kr–C": 1.998, "Molière": 2.056}, "formulas'_errors_in_%_of_r²SCAN's_distance": {"ZBL": 15.3, "Kr–C": 12.9, "Molière": 16.2}, "of_the_methods_but_Hartree–Fock": {"spread_in_%_of_r²SCAN's_distance": 3.8, "against_ZBL": "all stop the atoms closer together"}}, {"energy_eV": 10, "distance_Å": {"r²SCAN": 1.501, "LDA": 1.483, "PBE0": 1.509, "ωB97M-V": 1.517, "Hartree–Fock": 1.541, "MP2": 1.515, "CCSD(T)": 1.515, "ZBL": 1.608, "Kr–C": 1.618, "Molière": 1.695}, "formulas'_errors_in_%_of_r²SCAN's_distance": {"ZBL": 7.1, "Kr–C": 7.8, "Molière": 12.9}, "of_the_methods_but_Hartree–Fock": {"spread_in_%_of_r²SCAN's_distance": 2.3, "against_ZBL": "all stop the atoms closer together"}}, {"energy_eV": 30, "distance_Å": {"r²SCAN": 1.187, "LDA": 1.18, "PBE0": 1.192, "ωB97M-V": 1.195, "Hartree–Fock": 1.203, "MP2": 1.191, "CCSD(T)": 1.193, "ZBL": 1.266, "Kr–C": 1.289, "Molière": 1.376}, "formulas'_errors_in_%_of_r²SCAN's_distance": {"ZBL": 6.6, "Kr–C": 8.6, "Molière": 16.0}, "of_the_methods_but_Hartree–Fock": {"spread_in_%_of_r²SCAN's_distance": 1.3, "against_ZBL": "all stop the atoms closer together"}}, {"energy_eV": 100, "distance_Å": {"r²SCAN": 0.896, "LDA": 0.892, "PBE0": 0.897, "ωB97M-V": 0.898, "Hartree–Fock": 0.9, "MP2": 0.897, "CCSD(T)": 0.897, "ZBL": 0.94, "Kr–C": 0.962, "Molière": 1.044}, "formulas'_errors_in_%_of_r²SCAN's_distance": {"ZBL": 4.9, "Kr–C": 7.3, "Molière": 16.6}, "of_the_methods_but_Hartree–Fock": {"spread_in_%_of_r²SCAN's_distance": 0.6, "against_ZBL": "all stop the atoms closer together"}}, {"energy_eV": 300, "distance_Å": {"r²SCAN": 0.679, "LDA": 0.677, "PBE0": 0.68, "ωB97M-V": 0.68, "Hartree–Fock": 0.682, "MP2": 0.68, "CCSD(T)": 0.68, "ZBL": 0.687, "Kr–C": 0.703, "Molière": 0.764}, "formulas'_errors_in_%_of_r²SCAN's_distance": {"ZBL": 1.1, "Kr–C": 3.5, "Molière": 12.5}, "of_the_methods_but_Hartree–Fock": {"spread_in_%_of_r²SCAN's_distance": 0.5, "against_ZBL": "all stop the atoms closer together"}}, {"energy_eV": 1000, "distance_Å": {"r²SCAN": 0.4556, "LDA": 0.4546, "PBE0": 0.4555, "ωB97M-V": 0.4558, "Hartree–Fock": 0.4562, "MP2": 0.4557, "CCSD(T)": 0.4557, "ZBL": 0.4602, "Kr–C": 0.4715, "Molière": 0.4958}, "formulas'_errors_in_%_of_r²SCAN's_distance": {"ZBL": 1.0, "Kr–C": 3.5, "Molière": 8.8}, "of_the_methods_but_Hartree–Fock": {"spread_in_%_of_r²SCAN's_distance": 0.2, "against_ZBL": "all stop the atoms closer together"}}, {"energy_eV": 3000, "distance_Å": {"r²SCAN": 0.3018, "LDA": 0.3014, "PBE0": 0.3017, "ωB97M-V": 0.3018, "Hartree–Fock": 0.302, "MP2": 0.3018, "CCSD(T)": 0.3018, "ZBL": 0.3001, "Kr–C": 0.3051, "Molière": 0.3066}, "formulas'_errors_in_%_of_r²SCAN's_distance": {"ZBL": -0.6, "Kr–C": 1.1, "Molière": 1.6}, "of_the_methods_but_Hartree–Fock": {"spread_in_%_of_r²SCAN's_distance": 0.2, "against_ZBL": "all stop the atoms farther apart"}}]}, "momentum_transfer_cross_section": {"about": "The classical scattering integral of 1 − cos θ over the impact area, at that energy in the centre-of-mass frame, by our own quadrature. A calculated curve counts only where it's positive, so the pair's attraction is left out. The nuclear stopping is the energy that the moving atom loses to one at rest, integrated over the impact area, and so is that area times half its loss in a head-on collision. It's for the elements' mean masses, and leaves out electronic stopping.", "values": [{"energy_eV": 100, "area_Å²": {"r²SCAN": 3.01, "LDA": 2.99, "PBE0": 3.02, "ωB97M-V": 3.03, "Hartree–Fock": 3.05, "MP2": 3.02, "CCSD(T)": 3.02, "ZBL": 3.35, "Kr–C": 3.51, "Molière": 4.1}, "formulas'_errors_in_%_of_r²SCAN's_area": {"ZBL": 11.3, "Kr–C": 16.5, "Molière": 36.0}, "nuclear_stopping": {"Mg on Ge": {"energy_in_the_laboratory_eV": 133, "eV_Å²": {"r²SCAN": 151.0, "ZBL": 168.0}}, "Ge on Mg": {"energy_in_the_laboratory_eV": 399, "eV_Å²": {"r²SCAN": 451.0, "ZBL": 502.0}}}}, {"energy_eV": 300, "area_Å²": {"r²SCAN": 1.76, "LDA": 1.75, "PBE0": 1.76, "ωB97M-V": 1.76, "Hartree–Fock": 1.77, "MP2": 1.76, "CCSD(T)": 1.76, "ZBL": 1.86, "Kr–C": 1.95, "Molière": 2.31}, "formulas'_errors_in_%_of_r²SCAN's_area": {"ZBL": 5.4, "Kr–C": 10.6, "Molière": 31.3}, "nuclear_stopping": {"Mg on Ge": {"energy_in_the_laboratory_eV": 400, "eV_Å²": {"r²SCAN": 265.0, "ZBL": 279.0}}, "Ge on Mg": {"energy_in_the_laboratory_eV": 1196, "eV_Å²": {"r²SCAN": 791.0, "ZBL": 834.0}}}}, {"energy_eV": 1000, "area_Å²": {"r²SCAN": 0.863, "LDA": 0.858, "PBE0": 0.862, "ωB97M-V": 0.863, "Hartree–Fock": 0.866, "MP2": 0.863, "CCSD(T)": 0.863, "ZBL": 0.876, "Kr–C": 0.92, "Molière": 1.06}, "formulas'_errors_in_%_of_r²SCAN's_area": {"ZBL": 1.5, "Kr–C": 6.7, "Molière": 22.4}, "nuclear_stopping": {"Mg on Ge": {"energy_in_the_laboratory_eV": 1335, "eV_Å²": {"r²SCAN": 433.0, "ZBL": 439.0}}, "Ge on Mg": {"energy_in_the_laboratory_eV": 3988, "eV_Å²": {"r²SCAN": 1290.0, "ZBL": 1310.0}}}}, {"energy_eV": 3000, "area_Å²": {"r²SCAN": 0.394, "LDA": 0.393, "PBE0": 0.394, "ωB97M-V": 0.395, "Hartree–Fock": 0.395, "MP2": 0.395, "CCSD(T)": 0.395, "ZBL": 0.395, "Kr–C": 0.412, "Molière": 0.437}, "formulas'_errors_in_%_of_r²SCAN's_area": {"ZBL": 0.2, "Kr–C": 4.6, "Molière": 10.8}, "nuclear_stopping": {"Mg on Ge": {"energy_in_the_laboratory_eV": 4004, "eV_Å²": {"r²SCAN": 593.0, "ZBL": 595.0}}, "Ge on Mg": {"energy_in_the_laboratory_eV": 11965, "eV_Å²": {"r²SCAN": 1770.0, "ZBL": 1780.0}}}}]}, "electronic_states": {"about": "In r²SCAN. The screening is the energy as a share of the bare nuclei's repulsion. The spin is the excess of electrons with one spin over those with the other, or 2S. Where S² is well over S(S + 1), the determinant mixes several spin states, and its spin needn't be the true ground state's. Other methods' spins are given where their lowest configuration's differs. A dipole is positive if the second atom's end is. The next configuration's energy is over the lowest's, and is given only where one that was run lies within 1 eV. It has to differ in its numbers of σ, π, δ or φ electrons, or of doubly filled orbitals.", "values": [{"distance_Å": 0.2, "screening": 0.266, "electrons": "19 σ, 20 π, 5 δ", "spin": 2, "S²": 2.0, "highest_filled_level_eV": -4.15, "dipole_D": -0.07, "starts_tried": 14}, {"distance_Å": 0.25, "screening": 0.21, "electrons": "20 σ, 20 π, 4 δ", "spin": 0, "S²": 0.0, "highest_filled_level_eV": -3.96, "dipole_D": -5.27, "starts_tried": 12}, {"distance_Å": 0.3, "screening": 0.165, "electrons": "20 σ, 20 π, 4 δ", "spin": 0, "S²": 0.0, "highest_filled_level_eV": -4.19, "dipole_D": -4.1, "starts_tried": 8}, {"distance_Å": 0.35, "screening": 0.131, "electrons": "20 σ, 20 π, 4 δ", "spin": 0, "S²": 0.0, "highest_filled_level_eV": -4.86, "dipole_D": -1.67, "starts_tried": 6}, {"distance_Å": 0.4, "screening": 0.104, "electrons": "20 σ, 20 π, 4 δ", "spin": 0, "S²": 0.0, "highest_filled_level_eV": -6.46, "dipole_D": 0.4, "starts_tried": 5}, {"distance_Å": 0.45, "screening": 0.0843, "electrons": "20 σ, 20 π, 4 δ", "spin": 0, "S²": 0.0, "highest_filled_level_eV": -6.43, "dipole_D": 1.2, "starts_tried": 5}, {"distance_Å": 0.5, "screening": 0.0694, "electrons": "20 σ, 20 π, 4 δ", "spin": 0, "S²": 0.0, "highest_filled_level_eV": -6.13, "dipole_D": 1.34, "starts_tried": 7}, {"distance_Å": 0.6, "screening": 0.0491, "electrons": "20 σ, 20 π, 4 δ", "spin": 2, "S²": 2.01, "highest_filled_level_eV": -6.19, "dipole_D": 0.65, "starts_tried": 9}, {"distance_Å": 0.7, "screening": 0.0342, "electrons": "20 σ, 20 π, 4 δ", "spin": 0, "S²": 0.0, "highest_filled_level_eV": -6.29, "dipole_D": -2.81, "next_configuration_eV": 0.72, "starts_tried": 8}, {"distance_Å": 0.8, "screening": 0.0232, "electrons": "20 σ, 20 π, 4 δ", "spin": 0, "S²": 0.0, "highest_filled_level_eV": -5.67, "dipole_D": -3.02, "spin_in_other_methods": {"Hartree–Fock": 2}, "next_configuration_eV": 0.17, "starts_tried": 10}, {"distance_Å": 0.9, "screening": 0.016, "electrons": "21 σ, 19 π, 4 δ", "spin": 2, "S²": 2.01, "highest_filled_level_eV": -5.59, "dipole_D": -0.84, "spin_in_other_methods": {"LDA": 0, "ωB97M-V": 0, "CCSD(T)": 0}, "next_configuration_eV": 0.17, "starts_tried": 11}, {"distance_Å": 1.0, "screening": 0.0113, "electrons": "21 σ, 19 π, 4 δ", "spin": 2, "S²": 2.01, "highest_filled_level_eV": -5.36, "dipole_D": -1.05, "next_configuration_eV": 0.4, "starts_tried": 11}, {"distance_Å": 1.1, "screening": 0.00828, "electrons": "21 σ, 19 π, 4 δ", "spin": 2, "S²": 2.01, "highest_filled_level_eV": -5.17, "dipole_D": -1.25, "next_configuration_eV": 0.58, "starts_tried": 11}, {"distance_Å": 1.2, "screening": 0.00621, "electrons": "21 σ, 19 π, 4 δ", "spin": 2, "S²": 2.01, "highest_filled_level_eV": -4.98, "dipole_D": -1.47, "next_configuration_eV": 0.7, "starts_tried": 12}, {"distance_Å": 1.3, "screening": 0.00473, "electrons": "21 σ, 19 π, 4 δ", "spin": 2, "S²": 2.01, "highest_filled_level_eV": -4.78, "dipole_D": -1.72, "next_configuration_eV": 0.46, "starts_tried": 14}, {"distance_Å": 1.4, "screening": 0.00361, "electrons": "21 σ, 19 π, 4 δ", "spin": 2, "S²": 2.01, "highest_filled_level_eV": -4.58, "dipole_D": -2.03, "next_configuration_eV": 0.19, "starts_tried": 15}, {"distance_Å": 1.5, "screening": 0.00272, "electrons": "22 σ, 18 π, 4 δ", "spin": 2, "S²": 2.1, "highest_filled_level_eV": -4.77, "dipole_D": -1.03, "next_configuration_eV": 0.1, "starts_tried": 16}, {"distance_Å": 1.6, "screening": 0.00195, "electrons": "22 σ, 18 π, 4 δ", "spin": 2, "S²": 2.12, "highest_filled_level_eV": -4.82, "dipole_D": -1.42, "next_configuration_eV": 0.4, "starts_tried": 15}, {"distance_Å": 1.8, "screening": 0.000817, "electrons": "22 σ, 18 π, 4 δ", "spin": 2, "S²": 2.15, "highest_filled_level_eV": -4.96, "dipole_D": -2.09, "next_configuration_eV": 0.97, "starts_tried": 15}, {"distance_Å": 2.0, "screening": 9.94e-05, "electrons": "22 σ, 18 π, 4 δ", "spin": 2, "S²": 2.17, "highest_filled_level_eV": -5.06, "dipole_D": -2.58, "starts_tried": 15}, {"distance_Å": 2.2, "screening": -0.000315, "electrons": "22 σ, 18 π, 4 δ", "spin": 2, "S²": 2.18, "highest_filled_level_eV": -4.78, "dipole_D": -2.91, "starts_tried": 16}, {"distance_Å": 2.4, "screening": -0.000523, "electrons": "22 σ, 18 π, 4 δ", "spin": 2, "S²": 2.2, "highest_filled_level_eV": -4.57, "dipole_D": -3.14, "starts_tried": 16}]}, "convergence_with_the_basis": [{"distance_Å": 0.3, "r²SCAN_eV": {"double_zeta": 3084.9, "triple_zeta": 3042.8, "quadruple_zeta": 3039.9}, "triple_over_quadruple_in_%": 0.1}, {"distance_Å": 0.7, "r²SCAN_eV": {"double_zeta": 271.4, "triple_zeta": 269.8, "quadruple_zeta": 269.6}, "triple_over_quadruple_in_%": 0.1}, {"distance_Å": 1.2, "r²SCAN_eV": {"double_zeta": 28.79, "triple_zeta": 28.62, "quadruple_zeta": 28.56}, "triple_over_quadruple_in_%": 0.2}, {"distance_Å": 1.8, "r²SCAN_eV": {"double_zeta": 2.518, "triple_zeta": 2.51, "quadruple_zeta": 2.506}, "triple_over_quadruple_in_%": 0.2}], "against_VASP": {"about": "How close VASP's PAW files can come. These are other runs than those above: r²SCAN without spin and with Fermi smearing of 0.3 eV, for the pair and its atoms, so that both codes treat spin and occupations alike. The values are free energies. VASP had its PBE-made files, a cubic box of 11 Å and the stated cutoff. Its error is against PySCF with all electrons, and includes those of its frozen cores, its overlapping spheres, its cutoff and its box, and that of PySCF's basis. The box's reached 3.5% in tests with Cs, at 3 eV. VASP's error is given as a percentage only where the all-electron repulsion is over 3 eV. A null is a run that didn't converge or finish, as VASP's may not where its spheres overlap far.", "values": [{"distance_Å": 0.8, "all_electrons_eV": 159.9, "VASP_eV": {"Mg and Ge at 400 eV": 63.49, "Mg_pv and Ge_d at 500 eV": 170.3, "Mg_sv_GW and Ge_sv_GW at 900 eV": 243.4}, "error_in_%": {"Mg and Ge at 400 eV": -60.3, "Mg_pv and Ge_d at 500 eV": 6.5, "Mg_sv_GW and Ge_sv_GW at 900 eV": 52.2}}, {"distance_Å": 0.9, "all_electrons_eV": 97.78, "VASP_eV": {"Mg and Ge at 400 eV": 49.41, "Mg_pv and Ge_d at 500 eV": 99.23, "Mg_sv_GW and Ge_sv_GW at 900 eV": 135.1}, "error_in_%": {"Mg and Ge at 400 eV": -49.5, "Mg_pv and Ge_d at 500 eV": 1.5, "Mg_sv_GW and Ge_sv_GW at 900 eV": 38.2}}, {"distance_Å": 1.0, "all_electrons_eV": 62.35, "VASP_eV": {"Mg and Ge at 400 eV": 38.57, "Mg_pv and Ge_d at 500 eV": 59.75, "Mg_sv_GW and Ge_sv_GW at 900 eV": 77.6}, "error_in_%": {"Mg and Ge at 400 eV": -38.1, "Mg_pv and Ge_d at 500 eV": -4.2, "Mg_sv_GW and Ge_sv_GW at 900 eV": 24.5}}, {"distance_Å": 1.1, "all_electrons_eV": 41.43, "VASP_eV": {"Mg and Ge at 400 eV": 30.03, "Mg_pv and Ge_d at 500 eV": 38.5, "Mg_sv_GW and Ge_sv_GW at 900 eV": 46.87}, "error_in_%": {"Mg and Ge at 400 eV": -27.5, "Mg_pv and Ge_d at 500 eV": -7.1, "Mg_sv_GW and Ge_sv_GW at 900 eV": 13.1}}, {"distance_Å": 1.2, "all_electrons_eV": 28.45, "VASP_eV": {"Mg and Ge at 400 eV": 23.15, "Mg_pv and Ge_d at 500 eV": 26.83, "Mg_sv_GW and Ge_sv_GW at 900 eV": 30.0}, "error_in_%": {"Mg and Ge at 400 eV": -18.6, "Mg_pv and Ge_d at 500 eV": -5.7, "Mg_sv_GW and Ge_sv_GW at 900 eV": 5.5}}, {"distance_Å": 1.3, "all_electrons_eV": 19.95, "VASP_eV": {"Mg and Ge at 400 eV": 17.57, "Mg_pv and Ge_d at 500 eV": 19.69, "Mg_sv_GW and Ge_sv_GW at 900 eV": 20.3}, "error_in_%": {"Mg and Ge at 400 eV": -11.9, "Mg_pv and Ge_d at 500 eV": -1.3, "Mg_sv_GW and Ge_sv_GW at 900 eV": 1.8}}, {"distance_Å": 1.4, "all_electrons_eV": 14.09, "VASP_eV": {"Mg and Ge at 400 eV": 13.04, "Mg_pv and Ge_d at 500 eV": 14.49, "Mg_sv_GW and Ge_sv_GW at 900 eV": 14.23}, "error_in_%": {"Mg and Ge at 400 eV": -7.4, "Mg_pv and Ge_d at 500 eV": 2.9, "Mg_sv_GW and Ge_sv_GW at 900 eV": 1.0}}, {"distance_Å": 1.5, "all_electrons_eV": 9.87, "VASP_eV": {"Mg and Ge at 400 eV": 9.418, "Mg_pv and Ge_d at 500 eV": 10.34, "Mg_sv_GW and Ge_sv_GW at 900 eV": 9.987}, "error_in_%": {"Mg and Ge at 400 eV": -4.6, "Mg_pv and Ge_d at 500 eV": 4.8, "Mg_sv_GW and Ge_sv_GW at 900 eV": 1.2}}, {"distance_Å": 1.6, "all_electrons_eV": 6.75, "VASP_eV": {"Mg and Ge at 400 eV": 6.556, "Mg_pv and Ge_d at 500 eV": 7.049, "Mg_sv_GW and Ge_sv_GW at 900 eV": 6.835}, "error_in_%": {"Mg and Ge at 400 eV": -2.9, "Mg_pv and Ge_d at 500 eV": 4.4, "Mg_sv_GW and Ge_sv_GW at 900 eV": 1.3}}, {"distance_Å": 1.8, "all_electrons_eV": 2.659, "VASP_eV": {"Mg and Ge at 400 eV": 2.63, "Mg_pv and Ge_d at 500 eV": 2.723, "Mg_sv_GW and Ge_sv_GW at 900 eV": 2.692}}, {"distance_Å": 2.0, "all_electrons_eV": 0.439, "VASP_eV": {"Mg and Ge at 400 eV": 0.442, "Mg_pv and Ge_d at 500 eV": 0.463, "Mg_sv_GW and Ge_sv_GW at 900 eV": 0.458}}]}, "run_times": ["a free atom's levels in PySCF, in r²SCAN and then Hartree–Fock, to choose its frozen core, 2 runs (1 atoms): 2 to 3 s each on 16 vCPUs (AMD EPYC).", "all-electron runs of a free atom in PySCF: a search of its configurations in r²SCAN, and then LDA, PBE0, ωB97M-V, Hartree–Fock, MP2 and CCSD(T), 2 runs (1 atoms): 10 to 30 s each on 16 vCPUs (AMD EPYC).", "all-electron runs of the pair at each distance in PySCF: a search of its configurations in r²SCAN, and then LDA, PBE0, ωB97M-V, Hartree–Fock, MP2 and CCSD(T) (2 atoms): 1,896 s on 16 vCPUs (AMD EPYC).", "a search of the pair's configurations, in all-electron Hartree–Fock in PySCF (2 atoms): 280 s on 16 vCPUs (AMD EPYC).", "all-electron r²SCAN single points without spin in PySCF, of the pair and its atoms (2 atoms): 35 s on 16 vCPUs (AMD EPYC)."]}